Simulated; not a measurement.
{"formula": "C16H18N4S2", "space_group": "P2_1/c", "property": "electric field gradients and quadrupole couplings", "method": {"name": "r²SCAN+rVV10", "program": "dft", "known_error": "In our tests on 74 crystals, 83 quadrupole couplings of various elements lay typically 10% from the measured ones, and within 25% four times in five, though small ones can be far off."}, "notes": ["The gradients are for atoms at rest. Vzz is the tensor's principal value of largest size. A coupling is the size of eQVzz/h, for the isotope's tabulated quadrupole moment Q (Stone, IAEA, INDC(NDS)-0833, 2021). A site's number counts its element's sites in the structure's order.", "Our tests had no ²H, and no ¹⁴N in a molecule. Where water or a CH₃, NH₃ or NH₄ group turns, a measured coupling is an average, and can be far smaller.", "The remaining notes are on the crystal's structure and ground state.", "In a crystal of molecules, the gap in r²SCAN+rVV10 was typically 35 to 45% narrower than by G₀W₀ in our tests."], "caution": "Some of these results are doubtful; see the notes after them.", "values": {"sites": {"C1": {"Vzz_1e21_V_per_m2": 3.87, "asymmetry": 0.03}, "C2": {"Vzz_1e21_V_per_m2": 2.82, "asymmetry": 0.14}, "C3": {"Vzz_1e21_V_per_m2": 2.71, "asymmetry": 0.21}, "C4": {"Vzz_1e21_V_per_m2": 3.07, "asymmetry": 0.6}, "C5": {"Vzz_1e21_V_per_m2": 2.97, "asymmetry": 0.48}, "C6": {"Vzz_1e21_V_per_m2": 3.02, "asymmetry": 0.51}, "C7": {"Vzz_1e21_V_per_m2": -0.91, "asymmetry": 0.63}, "C8": {"Vzz_1e21_V_per_m2": 2.92, "asymmetry": 0.21}, "H1": {"Vzz_1e21_V_per_m2": 2.86, "asymmetry": 0.06, "isotope": "2H", "quadrupole_coupling_size_MHz": 0.198, "highest_NQR_line_MHz": 0.151}, "H2": {"Vzz_1e21_V_per_m2": 2.79, "asymmetry": 0.04, "isotope": "2H", "quadrupole_coupling_size_MHz": 0.193, "highest_NQR_line_MHz": 0.147}, "H3": {"Vzz_1e21_V_per_m2": 2.87, "asymmetry": 0.06, "isotope": "2H", "quadrupole_coupling_size_MHz": 0.199, "highest_NQR_line_MHz": 0.152}, "H4": {"Vzz_1e21_V_per_m2": 2.76, "asymmetry": 0.08, "isotope": "2H", "quadrupole_coupling_size_MHz": 0.191, "highest_NQR_line_MHz": 0.147}, "H5": {"Vzz_1e21_V_per_m2": 2.68, "asymmetry": 0.07, "isotope": "2H", "quadrupole_coupling_size_MHz": 0.185, "highest_NQR_line_MHz": 0.142}, "H6": {"Vzz_1e21_V_per_m2": 2.74, "asymmetry": 0.03, "isotope": "2H", "quadrupole_coupling_size_MHz": 0.189, "highest_NQR_line_MHz": 0.143}, "H7": {"Vzz_1e21_V_per_m2": 2.69, "asymmetry": 0.07, "isotope": "2H", "quadrupole_coupling_size_MHz": 0.186, "highest_NQR_line_MHz": 0.143}, "H8": {"Vzz_1e21_V_per_m2": 2.85, "asymmetry": 0.12, "isotope": "2H", "quadrupole_coupling_size_MHz": 0.197, "highest_NQR_line_MHz": 0.154}, "H9": {"Vzz_1e21_V_per_m2": 2.73, "asymmetry": 0.02, "isotope": "2H", "quadrupole_coupling_size_MHz": 0.189, "highest_NQR_line_MHz": 0.142}, "N1": {"Vzz_1e21_V_per_m2": -9.08, "asymmetry": 0.25, "Vzz_axis": "at 59° to its shortest bond (to C)", "isotope": "14N", "quadrupole_coupling_size_MHz": 4.49, "highest_NQR_line_MHz": 3.64}, "N2": {"Vzz_1e21_V_per_m2": -4.69, "asymmetry": 0.62, "Vzz_axis": "at 89° to the line to its nearest atom, an H", "isotope": "14N", "quadrupole_coupling_size_MHz": 2.32, "highest_NQR_line_MHz": 2.1}, "S": {"Vzz_1e21_V_per_m2": -19.9, "asymmetry": 0.8, "isotope": "33S", "quadrupole_coupling_size_MHz": 33.4, "highest_NQR_line_MHz": 18.4}}}, "structure": {"cell": {"a": 10.444, "b": 5.965, "c": 13.055, "beta": 104.67}, "sites": [["C", "4e", 0.0431, 0.1954, 0.092], ["C", "4e", 0.0762, 0.0827, 0.1884], ["C", "4e", 0.1411, 0.1882, 0.5601], ["C", "4e", 0.2061, 0.0945, 0.2487], ["C", "4e", 0.2694, 0.1856, 0.6257], ["C", "4e", 0.3743, 0.6904, 0.1373], ["C", "4e", 0.3758, 0.051, 0.5964], ["C", "4e", 0.4428, 0.5685, 0.5097], ["H", "4e", 0.003, -0.012, 0.2162], ["H", "4e", 0.0575, 0.6897, 0.4571], ["H", "4e", 0.1199, 0.1011, 0.4847], ["H", "4e", 0.2362, 0.0085, 0.3245], ["H", "4e", 0.2756, 0.7373, 0.6083], ["H", "4e", 0.3596, 0.0463, 0.5104], ["H", "4e", 0.4004, 0.691, 0.2237], ["H", "4e", 0.4383, 0.1594, 0.8476], ["H", "4e", 0.4727, 0.1253, 0.631], ["N", "4e", 0.3012, 0.2078, 0.2189], ["N", "4e", 0.4678, 0.6691, 0.6029], ["S", "4e", 0.2985, 0.5851, 0.4185]], "relaxed_in": "r²SCAN+rVV10", "starting_structure": "a measured one from the Crystallography Open Database"}, "ground_state": {"method": "r²SCAN+rVV10", "program": "dft", "energy_above_hull_meV_per_atom": 184, "magnetic_order": "none"}, "notes_on_the_results": {"notes": ["By Löwdin's projections, N1's p orbital along the axis of Vzz holds 1.60 electrons, and the two across it 1.16 each on average; N2's p orbital along the axis of Vzz holds 1.49 electrons, and the two across it 1.24 each on average. These counts move charge from anions to cations, so they compare only between sites with like neighbours, and to about 0.03 electron. In our tests such counts followed large changes of a gradient, but not always those of about 10%.", "Where the asymmetry is near 1, Vzz's sign and axis say little.", "The remaining notes are on the crystal's structure and ground state.", "Its volume ends 6% smaller than in the measured structure from which it began. The calculation leaves out thermal and zero-point expansion."]}, "run_times": {"this_property": ["r²SCAN+rVV10 single point with electric field gradients (80 atoms, 48 k-points): 23 s on 16 vCPUs (Intel Xeon).", "r²SCAN+rVV10 single point (80 atoms, 48 k-points): 27 s on 16 vCPUs (AMD EPYC).", "Together these used 13 vCPU-minutes."]}}